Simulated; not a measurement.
{"material": "amorphous SiO₂/largely crystalline HfO₂ with an oxide layer of 50% Ga and 50% In", "family": "dipole layers between amorphous silica and largely crystalline hafnia", "design": {"dopant": "Ga", "codopant": "In", "share": 50}, "added_cations_1e14_per_cm2": {"Ga": 3.63, "In": 3.63}, "method": "Learned potentials made this structure. NEP89 quenched the two films, and PET-MAD relaxed them, and then, with every mass set to 25 u, melted the middle of the stack at 5000 K, held it at 3200 K for 4.5 ps, cooled it to 1400 K in 9 ps and then to 100 K, and relaxed it. r²SCAN at 500 eV (PAW, Γ point, dipole correction) then relaxed it for up to 12 steps, towards 0.12 eV/Å. Atoms tagged 0 stayed where the potentials put them, and those tagged 2 moved as one body. The undoped stacks' and crystalline oxides' values were calculated beforehand in the DFT code, with the same PAW files. A threshold shift is the vacuum step of a blank, which is the same stack with a layer of HfO₂, less this stack's.", "check_against_measurements": "This method missed its check: for six elements, differences between mean shifts were 0.32 V off, where 0.25 was allowed and predicting no change gives 0.44. That supports a large change's direction, and not its size. The other quantities are unchecked. No measured shift was compared for Ga. No measured shift was compared for In.", "limits": "There is no silicon channel, gate metal or fixed charge, and the layer was put at the interface by hand. The potentials have no explicit long-range electrostatics. PET-MAD's energies favour large dipoles more than r²SCAN's do, so it probably exaggerates differences between layers. The slab's free faces can set its gap. The melt's height is fixed by an assumed volume for each oxide, which the added thickness mostly repeats.", "note": "This is one small glass. Its step scatters from glass to glass by 0.6 to 1.2 V, depending on the layer, so only the mean of many is a prediction. A state's shares are as the DFT code divides it among the atoms, and another division would give other shares.", "zero_of_the_shifts": "The blank only adds HfO₂ to HfO₂, which should shift nothing, yet its vacuum step lies 0.26 ± 0.05 V from that of the stack with no layer, for an unknown cause. So the zero of these shifts is unsure by about that much, and those from the blank were mostly more negative than the measured ones. This layer's mean shift is negative from the blank and positive from the stack with no layer, so the calculation doesn't show which way it moves a threshold.", "threshold_shift_of_all_cells_V": {"mean": -0.091, "standard_error": 0.069, "cells": 128, "mean_from_the_stack_with_no_layer": 0.173}, "r2SCAN": {"vacuum_step_hafnia_less_silica_eV": -2.122, "slab_gap_eV": 3.293, "highest_filled_state_shares": {"Si": 0.02, "O": 0.94, "Hf": 0.02, "In": 0.0, "Ga": 0.02}, "lowest_empty_state_shares": {"Si": 0.01, "O": 0.5, "Hf": 0.15, "In": 0.33, "Ga": 0.02}, "threshold_shift_V": 0.582, "largest_force_left_eV_per_angstrom": 0.085, "dopants": {"Ga": {"effective_coordination_number": 4.07, "oxygen_bond_angstrom": 1.863, "share_of_its_oxygens_on_Si": 0.44, "share_of_its_oxygens_on_Hf": 0.62}, "In": {"effective_coordination_number": 4.06, "oxygen_bond_angstrom": 2.074, "share_of_its_oxygens_on_Si": 0.53, "share_of_its_oxygens_on_Hf": 0.41}}, "Si_O_Si_bridges": 39, "oxygens_on_one_Si": 18, "O_O_bonds": 0}, "structure_from_the_learned_potentials": {"cell_angstrom": [10.5, 10.5, 29.0], "elements": "Si O Si O O O O Si Si Si O Si Si O O O O O Si O O O Si Si O O Si O O Si Si O Si O O O O O Si O O Si O O O O O Si Si O O O O Si Si O O O O O O Si Si O O O O Si O Si O O O Hf Hf O Hf Hf O Hf Hf O O O O O O O O O Hf Hf Hf O O O O O O O Hf Hf Hf Hf O O O O Hf O O O Hf O O Hf O O O O O Hf O O O O O Hf O O O O Hf O Hf Hf Hf Hf O O O O O Hf In O O Ga O O O O In O O O In Ga Ga O Ga O In O", "tags": "11111001000011011001110101010110000100111000010100101100000111001011101122211121121121111122211112121112121211111212221211212212111211111211122111111111111111111111", "positions_angstrom": [[6.492, 6.769, 9.69], [3.03, 8.962, 12.093], [1.842, 4.23, 10.631], [4.846, 8.791, 14.708], [7.382, 0.249, 9.999], [4.228, 0.771, 5.979], [3.615, 0.023, 8.333], [0.148, 6.61, 10.131], [8.544, 1.323, 6.095], [1.654, 8.799, 6.599], [7.317, 7.693, 6.076], [6.32, 3.353, 6.131], [7.022, 4.214, 11.426], [6.994, 3.12, 10.199], [10.498, 6.438, 8.52], [3.257, 3.559, 14.26], [6.958, 5.697, 10.777], [3.289, 8.769, 6.43], [4.272, 9.977, 6.948], [6.86, 8.263, 10.096], [0.629, 7.546, 12.955], [1.405, 7.626, 10.462], [1.027, 1.058, 5.81], [5.738, 2.946, 9.174], [3.034, 5.487, 7.996], [4.649, 1.957, 9.769], [7.544, 6.204, 6.718], [9.296, 7.123, 10.756], [8.376, 9.32, 7.959], [4.783, 7.588, 15.783], [2.582, 2.456, 13.256], [3.107, 3.1, 7.105], [0.102, 6.146, 6.94], [7.594, 2.522, 5.546], [7.888, 10.376, 5.679], [10.3, 1.766, 11.679], [9.104, 5.886, 6.411], [1.35, 9.315, 8.141], [1.713, 7.82, 16.219], [9.95, 0.11, 9.636], [0.561, 5.187, 10.897], [2.081, 4.222, 7.64], [1.308, 1.248, 7.416], [0.946, 4.78, 6.633], [2.177, 1.953, 5.032], [2.002, 3.193, 11.887], [8.712, 1.345, 7.739], [7.005, 9.535, 11.059], [7.343, 9.203, 6.679], [6.665, 4.953, 6.138], [5.199, 0.279, 17.861], [1.139, 9.95, 5.552], [5.512, 9.842, 11.715], [4.026, 5.531, 9.274], [8.544, 0.18, 8.863], [5.803, 9.532, 7.071], [6.145, 2.661, 7.609], [0.892, 7.412, 6.29], [7.179, 6.339, 8.297], [8.42, 4.075, 12.206], [1.594, 3.638, 9.118], [0.334, 0.51, 10.907], [2.012, 0.276, 8.527], [4.918, 3.121, 5.294], [3.192, 5.129, 10.611], [10.025, 1.533, 5.45], [1.857, 0.694, 10.102], [1.516, 8.426, 11.876], [5.132, 4.424, 9.022], [3.613, 2.255, 5.805], [4.859, 6.887, 9.456], [8.945, 2.169, 14.52], [2.063, 9.695, 22.119], [9.069, 8.023, 23.25], [0.33, 5.587, 21.641], [10.24, 0.615, 16.814], [9.072, 2.664, 21.061], [9.812, 3.082, 13.114], [9.079, 4.597, 22.147], [3.9, 4.239, 18.553], [5.219, 7.406, 19.177], [7.32, 6.778, 23.377], [7.548, 3.268, 16.89], [7.346, 1.404, 20.924], [5.567, 1.631, 22.824], [3.621, 6.07, 19.664], [3.7, 8.746, 19.301], [0.226, 3.163, 16.686], [1.079, 7.755, 17.687], [5.606, 2.953, 18.938], [3.81, 0.296, 22.656], [7.311, 0.295, 22.668], [5.567, 8.032, 23.243], [5.277, 6.14, 15.272], [3.853, 3.712, 20.639], [5.774, 4.064, 12.449], [2.378, 2.402, 19.062], [3.822, 9.218, 23.96], [10.442, 8.93, 19.914], [9.07, 1.627, 22.84], [10.297, 0.424, 18.875], [0.241, 4.2, 18.429], [3.375, 0.565, 18.705], [3.83, 5.59, 21.64], [5.516, 5.476, 18.146], [2.069, 1.631, 22.822], [7.419, 6.256, 19.684], [2.058, 7.124, 21.443], [7.228, 4.489, 18.456], [3.89, 1.115, 20.732], [6.688, 8.74, 19.486], [9.108, 5.192, 17.778], [2.093, 2.712, 21.086], [5.58, 4.604, 22.137], [9.477, 2.44, 18.971], [0.309, 0.293, 22.667], [5.56, 7.123, 21.437], [3.819, 6.776, 23.38], [0.495, 4.398, 13.991], [0.315, 9.213, 23.968], [2.609, 1.239, 16.684], [6.975, 9.63, 17.578], [7.309, 9.216, 23.968], [3.52, 1.253, 12.865], [2.079, 4.601, 22.138], [0.32, 6.772, 23.386], [7.422, 3.829, 20.432], [7.335, 5.588, 21.639], [0.378, 3.725, 20.554], [3.262, 7.395, 16.358], [1.41, 1.849, 14.352], [5.569, 9.696, 22.108], [4.733, 5.436, 13.485], [2.111, 4.599, 17.598], [2.229, 3.153, 16.03], [8.648, 8.056, 19.536], [5.68, 2.677, 21.046], [2.066, 8.027, 23.248], [1.51, 9.183, 15.389], [0.479, 6.094, 19.667], [0.302, 1.198, 20.828], [9.072, 7.12, 21.442], [9.063, 9.691, 22.122], [1.71, 8.024, 19.515], [8.911, 7.56, 12.691], [5.626, 8.054, 17.152], [0.808, 6.628, 15.534], [8.991, 2.042, 16.303], [8.426, 6.621, 14.377], [2.941, 6.188, 13.399], [5.418, 6.978, 12.541], [8.434, 7.98, 17.502], [9.253, 6.605, 16.167], [8.012, 9.332, 12.271], [8.506, 10.135, 18.866], [7.453, 0.705, 16.461], [5.86, 2.035, 16.87], [1.247, 0.413, 15.709], [4.656, 8.555, 12.895], [1.677, 10.125, 18.743], [1.229, 6.007, 13.802], [4.191, 3.278, 16.765], [3.994, 0.585, 11.045], [0.605, 9.78, 11.888]]}, "structure_after_r2SCAN": {"cell_angstrom": [10.5, 10.5, 29.0], "elements": "Si O Si O O O O Si Si Si O Si Si O O O O O Si O O O Si Si O O Si O O Si Si O Si O O O O O Si O O Si O O O O O Si Si O O O O Si Si O O O O O O Si Si O O O O Si O Si O O O Hf Hf O Hf Hf O Hf Hf O O O O O O O O O Hf Hf Hf O O O O O O O Hf Hf Hf Hf O O O O Hf O O O Hf O O Hf O O O O O Hf O O O O O Hf O O O O Hf O Hf Hf Hf Hf O O O O O Hf In O O Ga O O O O In O O O In Ga Ga O Ga O In O", "tags": "11111001000011011001110101010110000100111000010100101100000111001011101122211121121121111122211112121112121211111212221211212212111211111211122111111111111111111111", "positions_angstrom": [[6.486, 6.843, 9.662], [3.002, 9.102, 11.955], [1.833, 4.353, 10.591], [4.834, 9.112, 14.522], [7.339, 0.338, 9.93], [4.228, 0.771, 5.979], [3.615, 0.023, 8.333], [0.129, 6.718, 10.1], [8.544, 1.323, 6.095], [1.654, 8.799, 6.599], [7.317, 7.693, 6.076], [6.32, 3.353, 6.131], [7.076, 4.338, 11.456], [6.96, 3.211, 10.261], [10.498, 6.438, 8.52], [3.366, 3.787, 14.09], [6.946, 5.804, 10.782], [3.289, 8.769, 6.43], [4.272, 9.977, 6.948], [6.845, 8.344, 10.06], [0.592, 7.689, 12.854], [1.354, 7.774, 10.396], [1.027, 1.058, 5.81], [5.751, 3.012, 9.173], [3.034, 5.487, 7.996], [4.608, 2.072, 9.748], [7.544, 6.204, 6.718], [9.257, 7.229, 10.674], [8.376, 9.32, 7.959], [4.79, 7.998, 15.673], [2.662, 2.646, 13.173], [3.107, 3.1, 7.105], [0.102, 6.146, 6.94], [7.594, 2.522, 5.546], [7.888, 10.376, 5.679], [10.259, 1.927, 11.591], [9.104, 5.886, 6.411], [1.35, 9.315, 8.141], [1.742, 8.317, 16.093], [9.929, 0.109, 9.658], [0.578, 5.325, 10.904], [2.081, 4.222, 7.64], [1.308, 1.248, 7.416], [0.946, 4.78, 6.633], [2.177, 1.953, 5.032], [1.892, 3.351, 11.882], [8.712, 1.345, 7.739], [6.962, 9.643, 10.995], [7.343, 9.203, 6.679], [6.665, 4.953, 6.138], [5.111, 0.922, 17.648], [1.139, 9.95, 5.552], [5.473, 9.954, 11.617], [4.05, 5.581, 9.243], [8.544, 0.18, 8.863], [5.803, 9.532, 7.071], [6.145, 2.661, 7.609], [0.892, 7.412, 6.29], [7.179, 6.339, 8.297], [8.551, 4.29, 12.122], [1.568, 3.691, 9.124], [0.3, 0.638, 10.884], [2.012, 0.276, 8.527], [4.918, 3.121, 5.294], [3.215, 5.194, 10.595], [10.025, 1.533, 5.45], [1.829, 0.771, 10.072], [1.471, 8.589, 11.798], [5.172, 4.498, 8.986], [3.613, 2.255, 5.805], [4.853, 6.955, 9.414], [9.073, 2.567, 14.371], [1.947, 10.384, 21.947], [8.953, 8.712, 23.078], [0.214, 6.276, 21.469], [10.184, 1.1, 16.692], [8.947, 3.342, 20.897], [10.033, 3.373, 12.979], [8.962, 5.286, 21.975], [3.75, 4.899, 18.359], [5.131, 8.051, 19.003], [7.204, 7.467, 23.205], [7.454, 3.91, 16.702], [7.223, 2.081, 20.76], [5.451, 2.32, 22.652], [3.488, 6.761, 19.492], [3.639, 9.425, 19.113], [0.095, 3.669, 16.593], [1.072, 8.428, 17.539], [5.468, 3.588, 18.751], [3.694, 0.985, 22.484], [7.195, 0.984, 22.496], [5.45, 8.721, 23.071], [5.34, 6.536, 15.256], [3.737, 4.409, 20.466], [5.913, 4.244, 12.583], [2.26, 3.1, 18.91], [3.705, 9.907, 23.788], [10.342, 9.592, 19.741], [8.954, 2.316, 22.668], [10.201, 1.054, 18.735], [0.146, 4.794, 18.277], [3.294, 1.248, 18.516], [3.714, 6.279, 21.468], [5.396, 6.106, 18.008], [1.952, 2.32, 22.65], [7.291, 6.931, 19.509], [1.942, 7.813, 21.271], [7.111, 5.129, 18.271], [3.787, 1.816, 20.57], [6.58, 9.412, 19.312], [9.017, 5.803, 17.676], [1.979, 3.398, 20.925], [5.464, 5.293, 21.964], [9.357, 3.064, 18.831], [0.192, 0.982, 22.495], [5.444, 7.812, 21.265], [3.703, 7.465, 23.208], [0.726, 4.651, 14.14], [0.199, 9.902, 23.796], [2.485, 1.826, 16.584], [6.889, 10.278, 17.408], [7.193, 9.905, 23.796], [3.546, 1.426, 12.756], [1.963, 5.29, 21.966], [0.204, 7.461, 23.214], [7.293, 4.502, 20.256], [7.218, 6.277, 21.467], [0.252, 4.397, 20.404], [3.271, 7.821, 16.279], [1.414, 2.164, 14.213], [5.452, 10.385, 21.936], [4.806, 5.646, 13.538], [1.965, 5.209, 17.384], [2.063, 3.736, 15.796], [8.546, 8.728, 19.368], [5.549, 3.351, 20.86], [1.949, 8.716, 23.076], [1.6, 9.665, 15.229], [0.375, 6.76, 19.511], [0.188, 1.877, 20.676], [8.956, 7.809, 21.27], [8.947, 10.38, 21.95], [1.652, 8.722, 19.368], [8.808, 7.669, 12.572], [5.6, 8.63, 16.995], [0.788, 7.124, 15.482], [8.923, 2.611, 16.155], [8.433, 6.846, 14.331], [3.029, 6.496, 13.54], [5.428, 7.117, 12.461], [8.387, 8.64, 17.336], [9.23, 7.217, 16.089], [7.979, 9.483, 12.205], [8.391, 10.791, 18.72], [7.386, 1.355, 16.303], [5.749, 2.693, 16.651], [1.199, 0.86, 15.624], [4.616, 8.679, 12.765], [1.616, 10.81, 18.715], [1.293, 6.33, 13.842], [4.043, 3.923, 16.59], [3.932, 0.644, 10.95], [0.588, 9.948, 11.904]]}, "run_times": ["melt and quench of 2 cells with the learned potential PET-MAD, 64 runs (164 atoms): 2,065 to 4,685 s each on 4 vCPUs (AMD EPYC, Intel Xeon).", "r²SCAN relaxation, 128 runs (164 atoms): 97 to 764 s each on 16 vCPUs (AMD EPYC, Intel Xeon).", "HSE06 single point, 4 runs (164 atoms): 404 to 773 s each on 16 vCPUs (AMD EPYC, Intel Xeon)."]}